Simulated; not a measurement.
{"formula": "Cu3CrTe3S", "space_group": "R3m", "property": "altermagnetism and spin splitting", "method": {"name": "r²SCAN", "program": "dft", "known_error": "Its classing of a given order agreed with a second analysis for all 137 antiferromagnets in our tests, so it is as sure as the calculated order and structure."}, "notes": ["The values leave out spin–orbit coupling.", "The remaining notes are on the crystal's structure and ground state.", "Without a U, r²SCAN can turn an insulating sulfide or selenide with moments into a metal, as r²SCAN did GaV₄S₈ in our tests, though most such metals had no gap in HSE06 either.", "r²SCAN can give a metal moments that are too large, or that the real one lacks, and can choose the wrong order."], "caution": "The crystal's structure or ground state is in some doubt; see the notes after the results.", "values": {"is_altermagnet": false, "largest_spin_moment_within_a_sphere_μB": 2.2}, "structure": {"cell": {"a": 8.085, "c": 10.224}, "sites": [["Cu", "9b", 0.1588, 0.8412, 0], ["Cr", "3a", 0, 0, 0.1693], ["Te", "9b", 0.1728, 0.8272, 0.2522], ["S", "3a", 0, 0, 0.9521]], "relaxed_in": "r²SCAN", "starting_structure": "a calculated one, made by putting other elements into a structure from the Materials Project or the Crystallography Open Database and relaxing it with the learned potential PET-OMat"}, "ground_state": {"method": "r²SCAN", "program": "dft", "energy_above_hull_meV_per_atom": 95, "magnetic_order": "antiferromagnetic"}, "notes_on_the_results": {"notes": ["In the calculated order, spins are opposed in 1/3 of the Cr–Cr pairs at 5.78 Å and in 2/3 at 8.09 Å. The real crystal's pattern can be another.", "It isn't an altermagnet, since a translation takes one spin's atoms to the other's, which makes the two spins' bands the same at every k-point. None of the orders that were searched is one.", "The remaining notes are on the crystal's structure and ground state.", "In its magnetic order, a distortion strains the crystal by up to 1.7%, which is averaged out in the structure that is given."]}}